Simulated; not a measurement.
{"formula": "Fe3OF5", "space_group": "P2_1", "property": "electric field gradients and quadrupole couplings", "method": {"name": "r²SCAN+U (U = 2.5 eV on Fe)", "program": "dft", "known_error": "In our tests on 74 crystals, none a known magnet or with a U, 83 quadrupole couplings lay typically 10% from the measured ones, but small ones can be far off, and in four salts with nearly degenerate d orbitals Fe's Mössbauer splittings were mostly 1.6 to 3 times too large."}, "notes": ["The gradients are for atoms at rest. Vzz is the tensor's principal value of largest size. A coupling is the size of eQVzz/h, for the isotope's tabulated quadrupole moment Q (Stone, IAEA, INDC(NDS)-0833, 2021). A site's number counts its element's sites in the structure's order.", "The gradients are those of the magnetic state, whose order, uneven filling of the orbitals or slight distortion can give a site a gradient or an asymmetry that the structure's symmetry forbids. Where it makes a site's atoms differ, the largest is given. An NQR line leaves out the hyperfine field of that order, which would split it.", "The remaining notes are on the crystal's structure and ground state.", "In our tests on five chlorides and bromides, the gap in r²SCAN with a U was up to 1.5 eV too narrow. We have tested no fluoride, whose gap may be several eV too narrow.", "r²SCAN+U can choose the wrong magnetic order, or give one to a crystal that really has none."], "caution": "Some of these results are doubtful; see the notes after them.", "structure": {"cell": {"a": 5.69, "b": 4.686, "c": 7.981, "beta": 91.12}, "sites": [["Fe", "2a", 0.0665, 0, 0.3258], ["Fe", "2a", 0.2566, 0.4903, 0.9852], ["Fe", "2a", 0.4053, 0.9566, 0.6669], ["O", "2a", 0.1977, 0.6705, 0.7548], ["F", "2a", 0.0616, 0.7654, 0.1156], ["F", "2a", 0.1091, 0.1878, 0.5505], ["F", "2a", 0.2892, 0.2666, 0.2276], ["F", "2a", 0.3714, 0.7799, 0.4155], ["F", "2a", 0.443, 0.1649, 0.9014]], "relaxed_in": "r²SCAN+U (U = 2.5 eV on Fe)", "starting_structure": "a calculated one from the Alexandria database"}, "values": {"sites": {"Fe1": {"Vzz_1e21_V_per_m2": -9.96, "asymmetry": 0.26}, "Fe2": {"Vzz_1e21_V_per_m2": 16.8, "asymmetry": 0.4}, "Fe3": {"Vzz_1e21_V_per_m2": 13.2, "asymmetry": 0.37}, "O": {"Vzz_1e21_V_per_m2": -3.45, "asymmetry": 0.3, "Vzz_axis": "at 89° to its shortest bond (to Fe)", "isotope": "17O", "quadrupole_coupling_size_MHz": 2.14, "highest_NQR_line_MHz": 0.63}, "F1": {"Vzz_1e21_V_per_m2": 7.0, "asymmetry": 0.82}, "F2": {"Vzz_1e21_V_per_m2": -7.26, "asymmetry": 0.85}, "F3": {"Vzz_1e21_V_per_m2": -6.81, "asymmetry": 0.83}, "F4": {"Vzz_1e21_V_per_m2": -6.97, "asymmetry": 0.67}, "F5": {"Vzz_1e21_V_per_m2": -6.15, "asymmetry": 0.42}}}, "ground_state": {"method": "r²SCAN+U", "program": "dft", "energy_above_hull_meV_per_atom": 44, "magnetic_order": "antiferromagnetic"}, "notes_on_the_results": {"notes": ["By Löwdin's projections, O's p orbital along the axis of Vzz holds 1.79 electrons, and the two across it 1.70 each on average. These counts move charge from anions to cations, so they compare only between sites with like neighbours, and to about 0.03 electron. In our tests an imbalance of under 0.2 electron followed the gradient poorly.", "Where the asymmetry is near 1, Vzz's sign and axis say little.", "The remaining notes are on the crystal's structure and ground state.", "Another structure of this formula, one from the Materials Project in space group C2/m, lies 30 meV per atom below the crystal.", "The electrons with a U may settle in several states, and this is the lowest that a search found in this cell."]}, "run_times": {"this_property": ["r²SCAN+U single point with electric field gradients (36 atoms, 96 k-points, spin-polarised): 2.8 min on 16 vCPUs (Intel Xeon).", "r²SCAN+U single point (36 atoms, 96 k-points, spin-polarised): 74 s on 16 vCPUs (AMD EPYC).", "Together these used 64 vCPU-minutes."]}}